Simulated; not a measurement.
{"film": "amorphous WO₃", "guest": "Sr", "charge": "+2", "method": "Plane-wave PAW DFT in our DFT code, at Γ, in fixed periodic cells with one added atom of the guest. Many starts were proposed by a learned potential, and r²SCAN found every structure here, with a cutoff of 330 eV, coarse grids and a held total spin. Energies are single points at those structures, with a free spin and the program's search for lower electronic states, in r²SCAN, r²SCAN+rVV10 and PBEsol at 570 eV, and in HSE06 and DD-PBE0 at 510 eV. (The cutoffs are smooth, and the program's warnings quote their upper ends, 10% higher.) Another method may prefer another site, spin or path than r²SCAN's. DD-PBE0 is PBE0 with 1/ε∞ of exact exchange, here 0.29. A full shell with a wide gap was tested for a magnetic state only in r²SCAN. There is no spin–orbit coupling, and no thermal or zero-point term. A cell's highest filled and lowest empty Kohn–Sham levels are given where they lie at the guest, shifted for its images, which can put them outside the gap.", "cells": "The film is modelled by 6 periodic cells, with no surface, which were chosen from 7 for a low energy and a wide gap. First the learned potential PET-MAD-S 1.6 quenched them from the melt at a median rate of about 70 K/ps, with springs to keep hot anions from pairing. r²SCAN, in an earlier build of our DFT code, then aged each by keeping whichever of over 100 local disturbances lowered it, and r²SCAN+rVV10 relaxed it to zero stress. The cells that are wide enough to use are open ones, with large voids and many terminal O. This record uses 2 of them.", "check_against_measurements": "This film and charge haven't been checked. In the method's main check, which it missed, singly charged ions' barriers in SiO₂ and As₂Se₃ were about a quarter too low. Six looser comparisons were from 56% too low to 31% too high, and four disputed or doubtful measurements were missed by factors of 2 to 9.", "known_errors": "Cells' barriers scatter by a median 21% of their mean. A missed chain leaves a barrier too high, and a missed site too low. Searched twice as hard from another seed, 11 barriers under 2.8 eV moved by a mean of 7% (37% at worst). Higher ones are usually too high: 11 moved by a mean of 12% (39% at worst), mostly downwards. The RPA, at r²SCAN's structures, differed from 113 full shells' barriers by a mean of 4%, and VASP's r²SCAN from 14 barriers by 1%. In cells four times as large, 9 barriers at charge +1 moved by a mean of 1.4%, and 3 other saddles weren't found again. Real films have rarer and deeper traps, and other defects, than a few small cells do.", "film_alone": {"atoms_in_a_cell": {"O": 81, "W": 27}, "density_g_per_cm3": 5.0, "gap_at_Γ_eV": {"r²SCAN": 2.71, "r²SCAN+rVV10": 2.71, "PBEsol": 2.35, "HSE06": 3.7, "DD-PBE0": 4.81}}, "definitions": "A cell's barrier is the highest top on the lowest chain of hops found that takes the guest from its lowest site to a site at least 10 Å away, and counts from the lowest site. The search, in r²SCAN, pulled the guest from the low sites in many directions, ran elastic bands between some of them, converged the saddles that mattered, and relaxed to both sides of each. The other methods were run only at the first site and r²SCAN's one or two highest tops, so they can miss their own highest. It's that atom's own barrier, with no field and no other defect. The charge is the whole cell's, and the barrier has no correction for its images. The film's strain energy is that of its atoms as they stand, with the guest taken away, over the untouched film. Its lasting change compares the last site with the first, each emptied and relaxed. Two of the film's atoms count as bonded up to 0.33 Å over their covalent radii's sum, unless both are Si, Ge, B or P and they share two or more N, O or C neighbours. A bond is listed as broken or made only if their distance also changes by over 0.5 Å, and a metal's contacts with metals, Si or Ge aren't listed.", "this_charge's_mean_energy_over_the_stablest_at_mid-gap_eV": {"r²SCAN": 0.0, "HSE06": 0.0}, "methods_spread_percent_of_r²SCAN's": 10, "methods_agree_on_the_cells'_order": true, "rates": {"about": "log₁₀ of the rate a second of such a move, from each method's mean barrier, with an assumed prefactor of 10¹³ a second, no field, and the film and the charge unchanged. An error of 0.2 eV is 1.5 powers of ten at 400 °C.", "100 °C": {"r²SCAN": -7.7, "r²SCAN+rVV10": -8.6, "PBEsol": -7.8, "HSE06": -6.4, "DD-PBE0": -7.0, "r²SCAN's_slowest_and_fastest_cells": [-9.6, -5.6]}, "400 °C": {"r²SCAN": 1.5, "r²SCAN+rVV10": 1.0, "PBEsol": 1.5, "HSE06": 2.2, "DD-PBE0": 1.9, "r²SCAN's_slowest_and_fastest_cells": [0.5, 2.7]}}, "by_cell": {"cell 1": {"search": "147 pulls and 5 bands met 75 sites and 20 converged saddles, in 7,612 force calls, of which the last 3,921 gained little or nothing.", "r²SCAN": {"lowest_site": {"film's_bonds_changed": "none", "neighbours_Å": "O 2.40, O 2.44, O 2.44, O 2.47", "guest's_Bader_charge_e": 1.76, "cell's_moment_μB": 0, "film's_strain_energy_eV": 0.76, "atoms_within_3.6_Å_of_the_guest_xyz": "O -0.14 1.70 1.70; O 0.20 -2.27 -0.89; O -1.41 1.54 -1.26; O -1.84 -0.74 1.48"}, "highest_top": {"distance_from_the_lowest_site_Å": 9.9, "film's_bonds_changed_since_then": {"broken": {"W–O": 8}, "made": {"W–O": 5}}, "neighbours_Å": "O 2.44, O 2.46, O 2.65, O 2.74", "guest's_Bader_charge_e": 1.79, "cell's_moment_μB": 0, "film's_strain_energy_eV": 1.02}, "hops": [{"top_eV": 0.43, "neighbours_at_the_top_Å": "O 2.45, O 2.47, O 2.62, O 3.06", "next_site_eV": 0.05, "neighbours_there_Å": "O 2.45, O 2.54, O 2.58, O 2.66, O 2.68, O 2.89", "guest_moves_Å": 2.5, "film's_largest_move_Å": 0.5}, {"top_eV": 0.49, "neighbours_at_the_top_Å": "O 2.34, O 2.42, O 2.43", "next_site_eV": 0.12, "neighbours_there_Å": "O 2.39, O 2.48, O 2.51, O 2.53, O 2.88", "guest_moves_Å": 2.4, "film's_largest_move_Å": 0.5}, {"top_eV": 1.0, "neighbours_at_the_top_Å": "O 2.40, O 2.44, O 2.65, O 2.66", "next_site_eV": 0.6, "neighbours_there_Å": "O 2.41, O 2.48, O 2.48, O 2.66, O 3.02", "guest_moves_Å": 3.6, "film's_largest_move_Å": 1.5, "lesser_sites_passed": 1}, {"top_eV": 0.99, "neighbours_at_the_top_Å": "O 2.32, O 2.45, O 2.49, O 2.62", "next_site_eV": 0.36, "neighbours_there_Å": "O 2.38, O 2.40, O 2.40, O 2.49", "guest_moves_Å": 2.7, "film's_largest_move_Å": 3.6, "lesser_sites_passed": 1}, {"top_eV": 0.76, "top_is": "the highest point of a pull or a band, as no saddle converged", "neighbours_at_the_top_Å": "O 2.45, O 2.56, O 2.68, O 2.75, O 2.80, O 2.82, O 2.87", "next_site_eV": 0.55, "neighbours_there_Å": "O 2.46, O 2.59, O 2.69, O 2.71, O 2.74, O 2.85, O 2.94", "guest_moves_Å": 2.0, "film's_largest_move_Å": 0.9, "lesser_sites_passed": 1}, {"neighbours_at_the_top_Å": "O 2.44, O 2.46, O 2.65, O 2.74", "next_site_eV": 1.23, "neighbours_there_Å": "O 2.40, O 2.54, O 2.57, O 2.65", "guest_moves_Å": 4.7, "film's_largest_move_Å": 0.8, "lesser_sites_passed": 1}], "film's_bonds_changed_at_the_end": {"broken": {"W–O": 7}, "made": {"W–O": 5}}, "lasting_change_in_the_film_eV": -0.25}}, "cell 2": {"search": "130 pulls and 3 bands met 80 sites and 17 converged saddles, in 7,356 force calls, of which the last 4,203 gained little or nothing.", "r²SCAN": {"lowest_site": {"film's_bonds_changed": {"broken": {"W–O": 2}, "made": {"W–O": 1}}, "neighbours_Å": "O 2.43, O 2.54, O 2.54, O 2.55, O 2.65, O 2.91", "guest's_Bader_charge_e": 1.77, "cell's_moment_μB": 0, "film's_strain_energy_eV": 1.15, "atoms_within_3.6_Å_of_the_guest_xyz": "O 0.74 2.09 -1.00; O -1.84 -1.48 -0.91; O -2.27 1.05 -0.43; O 2.35 -0.29 -0.95; O -1.42 0.89 2.06; O 0.53 -2.49 -1.42"}, "highest_top": {"distance_from_the_lowest_site_Å": 7.3, "film's_bonds_changed_since_then": {"made": {"W–O": 2}}, "neighbours_Å": "O 2.46, O 2.47, O 2.61, O 3.11, O 3.14", "guest's_Bader_charge_e": 1.78, "cell's_moment_μB": 0, "film's_strain_energy_eV": 1.46, "atoms_within_3.6_Å_of_the_guest_xyz": "O 0.21 2.45 -0.11; O -1.33 -1.93 -0.79; O 1.44 -1.26 -1.77; O -1.89 0.14 -2.47; O 3.00 -0.83 0.43; O 2.65 1.17 -1.42; W 3.01 -0.63 -1.42"}, "hops": [{"top_eV": 1.63, "top_is": "the highest point of a pull or a band, as no saddle converged", "neighbours_at_the_top_Å": "O 2.39, O 2.43, O 2.61", "next_site_eV": 1.22, "neighbours_there_Å": "O 2.43, O 2.53, O 2.58, O 2.62, O 2.77", "guest_moves_Å": 5.9, "film's_largest_move_Å": 2.4, "lesser_sites_passed": 4}, {"top_eV": 1.68, "neighbours_at_the_top_Å": "O 2.46, O 2.47, O 2.61, O 3.11, O 3.14", "next_site_eV": 1.02, "neighbours_there_Å": "O 2.45, O 2.45, O 2.49, O 2.57, O 2.69, O 2.83", "guest_moves_Å": 2.8, "film's_largest_move_Å": 2.2, "lesser_sites_passed": 1}, {"top_eV": 1.41, "neighbours_at_the_top_Å": "O 2.56, O 2.66, O 2.80, O 2.81, O 2.81, O 2.87, O 3.04, O 3.16", "next_site_eV": 1.37, "neighbours_there_Å": "O 2.59, O 2.61, O 2.62, O 2.71, O 2.73, O 2.87, O 2.95", "guest_moves_Å": 2.7, "film's_largest_move_Å": 1.4}], "film's_bonds_changed_at_the_end": {"made": {"W–O": 3}}, "lasting_change_in_the_film_eV": -0.6}}}, "run_times": ["further relaxations at one charge, in r²SCAN at the searches' cutoff, in our DFT code, 2 runs (109 atoms): 116 to 136 s each on one H100.", "a stretch of the search for hops, in r²SCAN at the searches' cutoff, in our DFT code, 2 runs (109 atoms): 863 to 894 s each on one H100.", "single points in r²SCAN, with the search for lower states, in our DFT code, 7 runs (108 to 109 atoms): 291 to 1,008 s each on 8 vCPUs (AMD EPYC 9755).", "single points in r²SCAN, then r²SCAN+rVV10, then PBEsol, with the search for lower states, in our DFT code, 5 runs (109 atoms): 270 to 329 s each on 8 vCPUs (AMD EPYC 9755).", "single points in HSE06, then DD-PBE0, with the search for lower states, in our DFT code, 5 runs (109 atoms): 17 to 29 s each on one H100.", "relaxations of the film with the guest taken out, in r²SCAN at the searches' cutoff, in our DFT code, 2 runs (108 atoms): 414 to 701 s each on 4 vCPUs (AMD EPYC 9755)."]}